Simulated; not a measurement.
{"formula": "YNiSi3", "space_group": "Cmmm", "property": "relaxed structure and ground state", "method": {"name": "RPBE", "program": "dft", "in_general": "The crystal is relaxed with density functional theory in a plane-wave PAW code, using RPBE, a GGA functional, with spin. DFT starts from a learned potential's guess (PET-MAD or PET-OMat) where that lies near the starting structure, and from the starting structure too where the guess goes far. A few collinear magnetic orders are tried wherever a moment survives, and the relaxation keeps the starting symmetry unless such an order lowers it. All this is at 0 K, for perfectly ordered crystals, without zero-point energy, spin–orbit coupling, a Hubbard U or long-range dispersion forces."}, "values": {"volume_Å3_per_atom": 16.76, "density_g_per_cm3": 4.59, "formation_energy_eV_per_atom": -0.658, "band_gap_eV": 0.0, "magnetic_order": "none"}, "structure": {"cell": {"a": 3.965, "b": 21.172, "c": 3.992}, "sites": [["Y", "4i", 0, 0.1689, 0], ["Ni", "4j", 0, 0.3901, 0.5], ["Si", "4i", 0, 0.4441, 0], ["Si", "4j", 0, 0.0559, 0.5], ["Si", "4j", 0, 0.2822, 0.5]], "relaxed_in": "RPBE", "starting_structure": "a calculated one from the Materials Project", "before_relaxation": {"space_group": "Cmmm", "cell": {"a": 3.916, "b": 20.938, "c": 3.96}, "sites": [["Y", "4i", 0, 0.1688, 0], ["Ni", "4j", 0, 0.3902, 0.5], ["Si", "4i", 0, 0.4438, 0], ["Si", "4j", 0, 0.0562, 0.5], ["Si", "4j", 0, 0.2825, 0.5]]}}, "notes_on_the_results": {"notes": ["Relaxed YNiSi₃: space group Cmmm, 10 atoms in the primitive cell, 16.76 Å³ per atom, 4.59 g/cm³", "Neighbours: Y has 10 Si (4 at 3.00, 2 at 3.11 and 4 at 3.12 Å) and 4 Ni at 3.08 Å. Ni has 5 Si (1 at 2.28, 2 at 2.29 and 2 at 2.30 Å) and 4 Y at 3.08 Å. Si1 has 2 Ni at 2.30 Å, 1 Si at 2.37 Å and 2 Y at 3.11 Å [4 more Si at 2.81 Å]. Si2 has 2 Ni at 2.29 Å, 1 Si at 2.37 Å and 2 Y at 3.12 Å [4 more Si at 2.81 Å]. Si3 has 1 Ni at 2.28 Å, 2 Si at 2.41 Å and 6 Y (4 at 3.00 and 2 at 3.12 Å). The shortest Y–Y distance is 3.96 Å and Ni–Ni 3.97 Å.", "Formation energy: −0.658 eV per atom, from hcp Y (space group P6_3/mmc), ferromagnetic fcc Ni (space group Fm-3m) and Si (space group Fd-3m).", "Magnetism: no moments. No lower state came from starting with parallel spins.", "Band gap (RPBE): none, so it is a metal. The density of states at the Fermi level, averaged over about 0.1 eV, is 0.26 per eV per atom."]}, "run_times": {"this_calculation": ["RPBE single point, 5 runs (10 atoms): from 6 s (60 k-points, spin-polarised) to 25 s (243 k-points, spin-polarised, light settings) on 4 vCPUs (AMD EPYC), summing to 63 s.", "RPBE relaxation (10 atoms, 240 k-points, 6 steps): 18 s on 4 vCPUs (AMD EPYC).", "RPBE relaxation (10 atoms, 560 k-points, 4 steps): 8 s on 16 vCPUs (AMD EPYC).", "RPBE single point with band energies (10 atoms, 280 k-points, bands at 270 k-points): 9 s on 16 vCPUs (AMD EPYC).", "Together these used 9.9 vCPU-minutes."]}}